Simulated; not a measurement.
{"formula": "Cs2Rb3IrO6", "space_group": "C2/m", "property": "orbital make-up of the electronic states", "method": {"name": "r²SCAN, with Löwdin's projections of the states", "program": "our DFT code", "known_error": "In our tests on 61 crystals, our DFT code and VASP agreed within 0.05 eV on a centre and 1 point on a share nine times in ten, but another choice of orbitals often changes a share by 10 to 60% of itself, and typically moves a centre by 0.1 eV, or by 0.3 for an early metal's d and 0.7 for a metal's p."}, "notes": ["Our DFT code projects the states on free atoms' orbitals, made orthogonal by Löwdin's method, and our own script averages over energy, so counts and shares are approximate.", "A shell's centre is the mean energy of the middle 80% of its filled states, over all its element's atoms, and its marks are the means around their 10% and 90% points. Its count includes its share of the bonds, so a formally empty shell has one too.", "What a shell has below the lowest energy that is counted, as in the 2s bands of N, O and F, is left out, so its count can be short.", "Energies are from the Fermi level, and states are counted down to −12 eV, or −17 for Cs 5p and Rb 4p. A shell may have gaps between its marks, so its centre is a mean and needn't be a level. Weight in a distant band can pull a mark far out, and the centre too.", "Densities of states are of both spins, and are converged to about 5%, except beside narrow peaks and in dips. Those at the Fermi level are averaged over about 0.1 eV, so beside a steep edge they take in its tail.", "The empty d shells of Cs and Rb aren't projected on, though those of Ca, Sr and Ba are. So the other atoms' figures take in part of that weight, and can read up to about a fifth higher than they would beside one of those three.", "The rest of the states lies in shells that aren't named, such as most elements' outer s, or in no orbital, as between the atoms. Most metals' empty p shells aren't projected on, so their neighbours' counts and shares take in part of that weight.", "These states are calculated without spin–orbit coupling, which would split Cs 5p, Ir 5d and Rb 4p.", "The remaining notes are on the crystal's structure and ground state.", "Without a U, r²SCAN can turn an insulating oxide or halide with moments into a metal.", "The magnetic orders were compared without spin–orbit coupling, which is strong on Ir, and can change which is lowest.", "r²SCAN can give a metal moments that are too large, or that the real one lacks, and can choose the wrong order."], "caution": "The crystal's structure or ground state is in some doubt; see the notes after the results.", "structure": {"cell": {"a": 6.937, "b": 11.86, "c": 6.475, "beta": 112.48}, "sites": [["Cs", "4g", 0, 0.169, 0], ["Rb", "2c", 0, 0, 0.5], ["Rb", "4h", 0, 0.3418, 0.5], ["Ir", "2b", 0, 0.5, 0], ["O", "4i", 0.3316, 0, 0.1799], ["O", "8j", 0.1763, 0.3859, 0.1899]], "relaxed_in": "r²SCAN", "starting_structure": "a calculated one from the Alexandria database"}, "values": {"filled_shells": {"Cs 5p": {"electrons_per_atom": 5.9, "centre_eV": -8.39, "lower_mark_eV": -8.7, "upper_mark_eV": -7.4}, "Rb 4p": {"electrons_per_atom": 5.9, "centre_eV": -11.29, "lower_mark_eV": -11.7, "upper_mark_eV": -11.0}, "Ir 5d": {"electrons_per_atom": 5.9, "centre_eV": -5.49, "lower_mark_eV": -6.2, "upper_mark_eV": -1.9}, "O 2p": {"electrons_per_atom": 5.0, "centre_eV": -2.45, "lower_mark_eV": -5.7, "upper_mark_eV": -0.9}}, "states_at_the_fermi_level_per_eV_per_atom": 0.54, "mean_states_per_eV_per_atom_in_ranges_from_the_fermi_level": {"−1.5 to 0 eV": 0.6, "−0.3 to 0 eV": 0.54, "0 to 0.3 eV": 0.28, "0 to 1.5 eV": 0.22}, "shares_at_the_fermi_level_percent": {"O 2p": 61, "Ir 5d": 33, "the rest": 6}, "states_at_the_fermi_level_per_eV_per_atom_of_its_element": {"Ir 5d": 2.12, "O 2p": 0.66}}, "ground_state": {"method": "r²SCAN", "program": "our DFT code", "energy_above_hull_meV_per_atom": 23, "magnetic_order": "ferromagnetic", "kind_of_order_is_decided_in_this_method": false}, "notes_on_the_results": {"notes": ["Within 1.5 eV of the Fermi level the density of states, per eV and atom and averaged over about 0.1 eV, is highest (1.66) at −1.35 eV. It stays above half of that from −2.03 to −1.18 eV, which reaches beyond those 1.5 eV. Within 1.5 eV of the Fermi level it is lowest (0.000) at the upper end of that range.", "The remaining notes are on the crystal's structure and ground state.", "The magnetic order is undecided, since the lowest states are too close to rank with confidence.", "Spin–orbit coupling takes the ground state's density of states at the Fermi level from 0.54 to 0.40 per eV per atom."]}, "run_times": {"this_property": ["Our DFT code, r²SCAN single point with density of states (12 atoms, 294 k-points, 1,584-point k-mesh for the density of states, spin-polarised): 2.5 min on 16 vCPUs (Intel Xeon)."]}}